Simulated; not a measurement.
{"formula": "UNi2Si2", "space_group": "I4/mmm", "property": "electric field gradients and quadrupole couplings", "method": {"name": "r²SCAN", "program": "our DFT code", "known_error": "In our tests on 74 crystals, none a known magnet or with a U, 83 quadrupole couplings lay typically 10% from the measured ones, but small ones can be far off, and in four salts with nearly degenerate d orbitals Fe's Mössbauer splittings were mostly 1.6 to 3 times too large."}, "notes": ["The gradients are for atoms at rest. Vzz is the tensor's principal value of largest size. A coupling is the size of eQVzz/h, for the isotope's tabulated quadrupole moment Q (Stone, IAEA, INDC(NDS)-0833, 2021).", "Spin–orbit coupling is left out, which can move the gradients at and beside U. In our tests it moved some heavy elements' by next to nothing, and Bi's in Bi₂Se₃ by over half.", "The gradient at Ni is less sure than the known error says. In our repeats of gradients over 0.3 × 10²¹ V/m² that passed our other checks, our DFT code's and VASP's sizes differed by over a quarter at 17 of 48 sites of Ni and 12 of 44 of Ir, against 4% of all others.", "The gradients are those of the magnetic state, whose order, uneven filling of the orbitals or slight distortion can give a site a gradient or an asymmetry that the structure's symmetry forbids. Where it makes a site's atoms differ, the largest is given. An NQR line leaves out the hyperfine field of that order, which would split it.", "The remaining notes are on the crystal's structure and ground state.", "A partly filled 5f shell has several states in r²SCAN, and a calculation can end in one that is up to 0.1 eV per atom above the lowest, with another gap and another ranking of the magnetic orders. In our tests, r²SCAN's volumes for metals with moments on uranium ran from 4% too small to 7% too large.", "DFT can miss strong correlation in the 5f bands of uranium, so the real states at the Fermi level may be quite different.", "r²SCAN can give a metal moments that are too large, or that the real one lacks, and can choose the wrong order."], "caution": "Some of these results are doubtful; see the notes after them.", "values": {"sites": {"U": {"Vzz_1e21_V_per_m2": null}, "Ni": {"Vzz_1e21_V_per_m2": 0.67, "asymmetry": 0.0, "Vzz_axis": "along c", "isotope": "61Ni", "quadrupole_coupling_size_MHz": 2.62, "highest_NQR_line_MHz": 1.31}, "Si": {"Vzz_1e21_V_per_m2": 2.39, "asymmetry": 0.0}}}, "structure": {"cell": {"a": 4.009, "c": 9.295}, "sites": [["U", "2a", 0, 0, 0], ["Ni", "4d", 0, 0.5, 0.25], ["Si", "4e", 0, 0, 0.3719]], "relaxed_in": "r²SCAN", "starting_structure": "a measured one from the Crystallography Open Database"}, "ground_state": {"method": "r²SCAN", "program": "our DFT code", "energy_above_hull_meV_per_atom": 0, "magnetic_order": "antiferromagnetic"}, "notes_on_the_results": {"notes": ["In 10²¹ V/m², Vzz comes out as −3.05 (asymmetry 0.00) at U. That isn't given as a value, since the f shell may be partly filled, and this calculation can't be relied on for which of its orbitals are filled.", "By Löwdin's projections, Ni's d orbitals hold 8.85 electrons, and dxy + dx²−y² − (dxz + dyz)/2 − dz² is +0.07, with z along the axis of Vzz. These counts move charge from anions to cations, so they compare only between sites with like neighbours, and to about 0.03 electron. A positive imbalance makes Vzz more positive, but uneven p orbitals, which aren't counted, often outweigh it.", "At Si, a coarser mesh of k-points may change the gradient by up to a quarter, or by 0.04 × 10²¹ V/m² where it is small.", "The remaining notes are on the crystal's structure and ground state.", "The ground state's moments on uranium are the spins alone, without the orbital moments that spin–orbit coupling brings. The real moments on uranium, and their order, may be quite different, and in many such metals they vanish."]}, "run_times": {"this_property": ["Our DFT code, r²SCAN single point with electric field gradients, 2 runs (10 atoms, spin-polarised): 34 s (1,210 k-points) and 77 s (2,700 k-points) on 16 vCPUs (AMD EPYC).", "Our DFT code, r²SCAN single point (10 atoms, 576 k-points, spin-polarised): 60 s on 4 vCPUs (AMD EPYC).", "Together these used 34 vCPU-minutes."]}}